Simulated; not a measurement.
{"formula": "Nb2S3", "space_group": "P2_1/m", "property": "surface energy and work function", "of": {"face": "(1 0 -1)", "termination": "S, with S at 0.17 Å and S at 0.48 Å beneath it as cut"}, "method": {"name": "r²SCAN on a slab", "program": "dft", "known_error": "In our r²SCAN tests, work functions were 0.2 eV too low on average and up to 0.7 (37 faces of 16 crystals), and five elements' mean surface energies within 21% of measurement; compounds' are untested."}, "notes": ["The surface stress is rough: in our test on one face of a metal, it went from 0.8 to 1.9 N/m with the mesh and the thickness.", "The cut breaks 6.1 Nb–S (2.80 Å) bonds per nm², for the two new faces together.", "The slab is bare and stoichiometric. A learned potential (PET-OMat) chose its cut and starting positions, from which r²SCAN relaxed it. A reconstruction may have been missed, and no other thickness was tried."], "caution": "Some of these results are doubtful; see the notes after them.", "values": {"surface_energy_J_per_m2": 0.24, "work_function_eV": 4.84, "tensile_surface_stress_averaged_over_directions_N_per_m": 0.5, "outer_atoms_move_out_from_slab_middle_A": {"S": -0.07}}, "structure": {"cell": {"a": 6.225, "b": 3.377, "c": 8.883, "beta": 102.77}, "sites": [["Nb", "2e", 0.1207, 0.25, 0.1362], ["Nb", "2e", 0.3145, 0.25, 0.5077], ["S", "2e", 0.5224, 0.25, 0.3031], ["S", "2e", 0.7377, 0.25, 0.0131], ["S", "2e", 0.9625, 0.25, 0.6565]], "relaxed_in": "r²SCAN", "starting_structure": "a calculated one from the Open Quantum Materials Database", "slab": {"atoms": 20, "thickness_A": 11.2, "surface_cell": {"a": 3.38, "b": 9.65, "gamma": 90.0}}}, "ground_state": {"method": "r²SCAN", "program": "dft", "energy_above_hull_meV_per_atom": 80, "magnetic_order": "ferromagnetic", "kind_of_order_is_decided_in_this_method": false}, "notes_on_the_results": {"notes": ["The slab loses the crystal's weak moments, of up to 0.09 μB, so its energy is counted from the crystal without them. A run can lose moments even where they would lower its energy, so a slab with moments may be lower.", "The atoms of so soft a crystal can stay where the learned potential left them, with forces under the limit, so the outer atoms' moves are unsure.", "The remaining notes are on the crystal's structure and ground state.", "The crystal lies 80 meV per atom above another structure of this formula, one from our own calculations in space group P6_322.", "The magnetic order is undecided, since the lowest states are too close to rank with confidence. DFT often gives a metal weak moments that the real one lacks, so this one's may not be real."]}, "run_times": {"this_property": ["The learned potential PET-OMat, first guess at the structure, which DFT may not use (10 atoms): 9 s on 4 vCPUs (AMD EPYC).", "The learned potential PET-OMat, screening and relaxations of candidate slabs, 3 runs (at most 96 atoms): from 65 s (1 face) to 3.5 min (13 faces) on 16 vCPUs, summing to 6.2 min.", "r²SCAN relaxation in a fixed cell, 4 runs (spin-polarised, cell with vacuum, 5 steps): from 31 s (20 atoms, 44 k-points) to 3.0 min (40 atoms, 33 k-points) on 16 vCPUs (AMD EPYC), summing to 7.1 min.", "r²SCAN single point, 10 runs: from 16 s (10 atoms, 1,152 k-points) to 3.0 min (40 atoms, 64 k-points, spin-polarised, cell with vacuum) on 16 vCPUs (AMD EPYC), summing to 10 min.", "Together these used 6.3 vCPU-hours.", "These runs were for 3 cuts of its faces together."]}}